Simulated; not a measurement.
{"formula": "SrGa2", "space_group": "P6/mmm", "property": "Bader charges", "method": {"name": "r²SCAN, with Bader's analysis of the density", "program": "our DFT code", "known_error": "In our tests on over 100 crystals, our DFT code's and VASP's mean charges of an element differed by 0.01 e in the median, and by about 0.3 e at most, in perchlorates, where our DFT code's match a calculation with all the electrons."}, "notes": ["A Bader charge is not an oxidation state: in a salt it's usually smaller, and in an alloy it also counts how the atoms share the space.", "Our own script averages the atoms' charges, and gives any maximum of the density on a bond between two like atoms of a non-metal or metalloid to those atoms.", "Electrons between the atoms, as in an electride, count as an atom's unless the density has a maximum there."], "caution": "The crystal's structure or ground state is in some doubt; see the notes after the results.", "structure": {"cell": {"a": 4.313, "c": 4.78}, "sites": [["Sr", "1a", 0, 0, 0], ["Ga", "2d", "1/3", "2/3", 0.5]], "relaxed_in": "r²SCAN", "starting_structure": "a calculated one from the Materials Project"}, "values": {"mean_charges_e": {"Sr": 1.38, "Ga": -0.69}, "mean_basin_volumes_Å3": {"Sr": 20.9, "Ga": 28.0}}, "ground_state": {"method": "r²SCAN", "program": "our DFT code", "energy_above_hull_meV_per_atom": 0, "magnetic_order": "none"}, "notes_on_the_results": {"notes": ["The remaining notes are on the crystal's structure and ground state.", "Learned potentials relaxed some other structures of this formula and put them higher, and DFT didn't calculate them, so one may still be lower."]}, "run_times": {"this_property": ["Our DFT code, r²SCAN single point with Bader charges (3 atoms, 3,584 k-points): 7 s on 4 vCPUs (AMD EPYC)."]}}